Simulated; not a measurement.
{"formula": "GeS2", "space_group": "Fdd2", "property": "relaxed structure and ground state", "method": {"name": "LAK", "program": "VASP 6.6.1", "in_general": "The crystal is relaxed with density functional theory in VASP, a plane-wave PAW code, using LAK, a meta-GGA functional, with spin. DFT starts from a learned potential's guess (PET-MAD or PET-OMat) where that lies near the starting structure, and from the starting structure too where the guess goes far. A few collinear magnetic orders are tried wherever a moment survives, and the relaxation keeps the starting symmetry unless such an order lowers it. All this is at 0 K, for perfectly ordered crystals, without zero-point energy, spin–orbit coupling, a Hubbard U or long-range dispersion forces. VASP gives the energies, forces and stresses, and our own optimiser moves the atoms and the cell, with the stress corrected for the finite cutoff."}, "structure": {"cell": {"a": 11.942, "b": 22.899, "c": 7.032}, "sites": [["Ge", "8a", 0, 0, 0], ["Ge", "16b", 0.1212, 0.113, 0.2685], ["S", "16b", 0.052, 0.4261, 0.31], ["S", "16b", 0.0615, 0.3708, 0.8149], ["S", "16b", 0.0942, 0.273, 0.4123]], "relaxed_in": "LAK", "starting_structure": "a calculated one from the Materials Project", "before_relaxation": {"space_group": "Fdd2", "cell": {"a": 11.668, "b": 22.674, "c": 7.262}, "sites": [["Ge", "8a", 0, 0, 0], ["Ge", "16b", 0.1211, 0.1128, 0.2565], ["S", "16b", 0.0483, 0.4265, 0.3112], ["S", "16b", 0.0655, 0.3714, 0.795], ["S", "16b", 0.0912, 0.2724, 0.4061]]}}, "values": {"volume_Å3_per_atom": 26.71, "density_g_per_cm3": 2.83, "formation_energy_eV_per_atom": -0.41, "band_gap_eV": 2.94, "least_direct_gap_eV": 3.05, "magnetic_order": "none"}, "notes_on_the_results": {"notes": ["Relaxed GeS₂: space group Fdd2, 18 atoms in the primitive cell, 26.71 Å³ per atom, 2.83 g/cm³", "Neighbours: Ge1 has 4 S (2 at 2.24 and 2 at 2.25 Å) [GeS₄ tetrahedron, angles 104 to 119°]. Ge2 has 4 S (1 at 2.23, 2 at 2.24 and 1 at 2.25 Å) [GeS₄ tetrahedron, angles 102 to 114°]. S1 has 2 Ge at 2.24 and 2.25 Å (102° apart). S2 has 2 Ge at 2.24 Å (103° apart). S3 has 2 Ge at 2.23 and 2.25 Å (103° apart). The shortest Ge–Ge distance is 3.50 Å.", "Formation energy: −0.410 eV per atom, from Ge (space group Fd-3m) and orthorhombic S₈ (space group Fddd).", "Magnetism: no moments survive from a start with parallel spins.", "Band gap (LAK): 2.94 eV, indirect, from a point near k = (1, 1, 0.22) to a point near k = (0, 0.46, 0.15). The least direct gap is 3.05 eV, at a point near k = (0, 0.23, 0.19). Here k is in the reciprocal axes of the conventional cell."]}, "run_times": {"this_calculation": ["The learned potential PET-MAD, first guess at the structure, which DFT may not use (18 atoms): 12 s on 4 vCPUs (AMD EPYC).", "VASP, LAK single point (18 atoms, 15 k-points, spin-polarised, light settings): 9.0 min on 4 vCPUs (Intel Xeon).", "VASP, LAK single point (18 atoms, 48 k-points): 2.4 min on 16 vCPUs (AMD EPYC).", "The learned potential PET-OMat, finite-difference Hessian to precondition DFT's relaxation (18 atoms): 8 s on 4 vCPUs (AMD EPYC).", "VASP, LAK relaxation (18 atoms, 15 k-points, 7 steps): 6.0 min on 16 vCPUs (Intel Xeon).", "VASP, LAK single point with band energies (18 atoms, 20 k-points, bands at 99 k-points): 9.5 min on 16 vCPUs (AMD EPYC).", "Together these used 5.4 vCPU-hours."]}}